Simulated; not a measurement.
{"formula": "MoO3", "space_group": "Pc", "property": "second-order optical susceptibility", "method": {"name": "r²SCAN perturbation theory to third order, for the electrons at low frequency with the ions held, on the structure from r²SCAN+rVV10", "program": "The DFT code, with our own scripts for the figures over directions", "known_error": "In our tests on CdTe, ZnGeP₂, GaAs and ZnO, whose gaps in r²SCAN are under 1.5 eV, the largest entries were 1.2, 1.2, 1.35 and 3.2 times those measured with infrared light (ZnO's by Zu et al., arXiv:2304.14532), and a smaller entry was far rougher."}, "notes": ["The response has local fields but no excitons, and keeps r²SCAN's own gap, which is about 1.5 eV on its k-mesh, though a mesh can miss the band edges.", "d is half of χ⁽²⁾, in Voigt's notation with x along a, y along b and z normal to both. Symmetry, and Kleinman's at low frequency, gives the entries that aren't listed, and all change sign in the inverted crystal.", "A powder's d is Kurtz and Perry's root mean square over orientations, which ignores phase matching. The largest d is a size, without its sign.", "Miller's ratio is the powder's d over the cube of the mean linear susceptibility.", "The remaining notes are on the crystal's structure and ground state.", "The gap in r²SCAN+rVV10 is typically 20 to 30% too narrow, by our tests."], "caution": "The crystal's structure or ground state is in some doubt; see the notes after the results.", "values": {"powder_d_pm_per_V": 10.3, "largest_d_with_pump_and_harmonic_polarised_alike_pm_per_V": 12.8, "light_polarised_for_that_d": "at θ = 22° from z and φ = 0° from x", "d_pm_per_V": {"d12": -10.0, "d33": -8.31, "d13": -7.47, "d11": -4.88, "d31": 3.44, "d32": -1.91}, "refractive_indices_for_light_polarised": {"at θ = 73° from z and φ = 0° from x": 1.949, "at θ = 17° from z and φ = 180° from x": 2.499, "along b": 2.554}, "miller_ratio_pm_per_V": 0.111}, "measured": ["Measured on MoO3 (Pnma): refractive index 2.3."], "structure": {"cell": {"a": 8.181, "b": 4.887, "c": 5.328, "beta": 108.12}, "sites": [["Mo", "2a", 0, 0.2286, 0], ["Mo", "2a", 0.5009, 0.2693, 0.7111], ["O", "2a", 0.1972, 0.0832, 0.0931], ["O", "2a", 0.3978, 0.507, 0.939], ["O", "2a", 0.5168, 0.0232, 1.016], ["O", "2a", 0.7051, 0.3889, 0.8134], ["O", "2a", 0.8939, 0.0226, 0.1845], ["O", "2a", 1.023, 0.4658, 0.7001]], "relaxed_in": "r²SCAN+rVV10", "starting_structure": "a calculated one from the Materials Project"}, "ground_state": {"method": "r²SCAN+rVV10", "program": "dft", "energy_above_hull_meV_per_atom": 81, "magnetic_order": "none"}, "notes_on_the_results": {"notes": ["The remaining notes are on the crystal's structure and ground state.", "In a separate calculation of its elastic constants at 0 K, a strain lowered the structure's energy, so it came out mechanically unstable. These values are for it undistorted.", "The crystal's relaxation moved far from the starting structure.", "Started from a learned potential's guess instead, DFT relaxes the crystal into another form, with space group Pc and 12.95 Å³ per atom, which is 64 meV per atom lower.", "The crystal lies 81 meV per atom above another structure of this formula, in space group P2_1/c.", "Another structure of this formula, a measured one (COD 9014987) in space group Pnma, lies 57 meV per atom below the crystal."]}, "run_times": {"this_property": ["r²SCAN DFPT Raman tensors and χ⁽²⁾ with their ground state (16 atoms, 75 k-points, 144-point k-mesh for the density and further k-points of its own for the field's response): 5.2 min on 16 vCPUs (Intel Xeon)."]}}